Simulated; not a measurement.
{"formula": "MnInWO6", "space_group": "P4_2nm", "property": "piezoelectric response", "method": {"name": "r²SCAN+U (U = 1.7 eV on Mn and 3 eV on W), from the Berry phases and stresses of strained cells, the Born charges and the vibrations at Γ, at 0 K", "program": "dft", "known_error": "In our tests of r²SCAN on three crystals like wurtzite, d₃₃ was 2 to 20% from the measured one, and a soft crystal's coefficients, or those whose electrons' and atoms' parts largely cancel, can be much further off; none of those tests was on a magnet."}, "notes": ["The values leave out spin–orbit coupling.", "The remaining notes are on the crystal's structure and ground state.", "In our tests on oxides, the gap in r²SCAN with a U missed measured ones by 0.5 eV on average, and was about as often too wide as too narrow.", "r²SCAN+U can choose the wrong magnetic order, or give one to a crystal that really has none."], "structure": {"cell": {"a": 4.771, "c": 9.17}, "sites": [["Mn", "2a", 0, 0, 0], ["In", "2a", 0, 0, 0.3316], ["W", "2a", 0, 0, 0.6652], ["O", "4c", 0.1807, 0.1807, 0.8342], ["O", "4c", 0.1936, 0.1936, 0.5222], ["O", "4c", 0.209, 0.209, 0.1587]], "relaxed_in": "r²SCAN+U (U = 1.7 eV on Mn and 3 eV on W)", "starting_structure": "a calculated one from the Alexandria database"}, "values": {"largest_longitudinal_e_C_per_m2": null, "largest_longitudinal_d_pC_per_N": null, "largest_shear_d_pC_per_N": null, "size_of_hydrostatic_d_pC_per_N": null, "largest_longitudinal_g_mV_m_per_N": null, "largest_thickness_coupling_k2_percent": null, "largest_shear_thickness_coupling_k2_percent": null, "largest_clamped_film_e31f_C_per_m2": null, "largest_harvesting_figure_GPa": null, "e_C_per_m2": null, "d_pC_per_N": null}, "ground_state": {"method": "r²SCAN+U", "program": "dft", "energy_above_hull_meV_per_atom": 59, "magnetic_order": "ferromagnetic"}, "notes_on_the_results": {"notes": ["No reliable coefficients were found. A vibration at Γ is imaginary, at 225i cm⁻¹, so in r²SCAN+U the crystal would distort, unless zero-point motion or heat holds it. The response to a strain is given only at a minimum. That vibration's kinetic energy is 87% O. Moving the atoms along the vibration at 225i cm⁻¹ would lower the space group to Cm or Pc, or further, depending on how its components are combined."]}, "run_times": {"this_property": ["r²SCAN+U finite-difference Γ-point phonons with their ground state (18 atoms, 100 k-points, spin-polarised): 7.8 min on 16 vCPUs (Intel Xeon).", "r²SCAN+U single point with Berry-phase polarisation, 22 runs (18 atoms, 256 k-points, spin-polarised): 22 s to 1.9 min each on 16 vCPUs (Intel Xeon), summing to 25 min.", "HSE06 single point (18 atoms, 75 k-points, spin-polarised): 7.9 min on 16 vCPUs (Intel Xeon).", "HSE06 DFPT permittivity and Born charges with their ground state (18 atoms, 75 k-points, further k-points of its own for the field's response, spin-polarised): 14 min on 32 vCPUs (Intel Xeon).", "Together these used 18 vCPU-hours."]}}